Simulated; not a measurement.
{"formula": "V3PdAu", "space_group": "I4mm", "property": "relaxed structure and formation energy", "method": {"name": "r²SCAN", "program": "dft", "known_error": "On magnetic metals in our tests, it missed measured formation enthalpies by 0.08 eV per atom and volumes by 2% on average. Its competing phases and elements may have used one too. Put on one zero, their energies agreed within 0.13 meV per atom in nine of ten, but about one magnetic run in fifty ended in another state."}, "notes": ["A learned potential took the relaxation's first steps, and DFT finished it. No distortion of lower symmetry was looked for, except any that an order of spins or orbitals brings, so the crystal may be unstable against one.", "The values with spin–orbit coupling rest on a further run, with no atom moved and the spins started along c. All the others leave it out.", "The hull is built from a list of measured and predicted phases of these elements, in the same method. Most of those were relaxed by a learned potential and then loosely by DFT, which in a few left the potential's cell as it was.", "In our tests the cohesive energies of 22 transition metals missed by 0.4 eV per atom on average, and a compound carries its elements' errors in proportion.", "The states at the Fermi level are averaged over about 0.1 eV.", "A label such as V1 counts that element's sites, in the structure's order.", "The formation energy is relative to bcc V, fcc Pd (ferromagnetic in r²SCAN, unlike the real metal; the moments lower it by about 10 meV per atom) and fcc Au.", "Our list of phases has no other structure of this formula, so none was compared."], "caution": "Some of these results are doubtful; see the notes after them.", "structure": {"cell": {"a": 3.056, "c": 15.635}, "sites": [["V", "2a", 0, 0, 0], ["V", "2a", 0, 0, 0.1799], ["V", "2a", 0, 0, 0.5888], ["Pd", "2a", 0, 0, 0.775], ["Au", "2a", 0, 0, 0.3945]], "relaxed_in": "r²SCAN", "before_relaxation": {"source": "a calculated one from the Open Quantum Materials Database", "space_group": "I4mm", "cell": {"a": 3.015, "c": 15.922}, "sites": [["V", "2a", 0, 0, 0], ["V", "2a", 0, 0, 0.1733], ["V", "2a", 0, 0, 0.5851], ["Pd", "2a", 0, 0, 0.7688], ["Au", "2a", 0, 0, 0.393]]}}, "values": {"formation_energy_eV_per_atom": -0.185, "energy_above_hull_meV_per_atom": 0, "cohesive_energy_eV_per_atom": 4.49, "band_gap_eV": 0.0, "states_at_fermi_level_per_eV_per_atom": 0.77, "unenhanced_sommerfeld_coefficient_mJ_per_K2_per_mol_of_atoms": 1.82, "density_g_per_cm3": 10.38, "volume_Å3_per_atom": 14.6, "magnetic_order": "antiferromagnetic", "kind_of_order_is_decided_in_this_method": true, "net_moment_μB_per_formula_unit": 0.0, "formation_energy_with_spin_orbit_eV_per_atom": -0.194, "band_gap_with_spin_orbit_eV": 0.0, "states_at_fermi_level_with_spin_orbit_per_eV_per_atom": 0.75, "dimensions_of_bonding": 3, "is_polar": true, "nearest_neighbours_Å": {"V–V": 2.57, "V–Pd": 2.62, "V–Au": 2.72}, "neighbours": {"V1": "9 V (4 at 2.57, 1 at 2.81 and 4 at 3.06 Å) and 4 Au at 2.72 Å", "V2": "9 V (4 at 2.59, 1 at 2.81 and 4 at 3.06 Å) and 4 Pd at 2.62 Å", "V3": "12 V (4 at 2.57, 4 at 2.59 and 4 at 3.06 Å), 1 Pd at 2.91 Å and 1 Au at 3.04 Å", "Pd": "5 V (4 at 2.62 and 1 at 2.91 Å), 4 Au at 2.86 Å and 4 Pd at 3.06 Å", "Au": "5 V (4 at 2.72 and 1 at 3.04 Å), 4 Pd at 2.86 Å and 4 Au at 3.06 Å"}, "lowest_mixture_of_other_formulas": [{"formula": "V3Pd2", "space_group": "I4/mmm", "share_of_atoms": 0.5, "formation_energy_eV_per_atom": -0.228, "structure_is_from": "OQMD"}, {"formula": "V3Au", "space_group": "Pm-3n", "share_of_atoms": 0.32, "formation_energy_eV_per_atom": -0.121, "structure_is_from": "the Materials Project"}, {"formula": "VAu2", "space_group": "Immm", "share_of_atoms": 0.18, "formation_energy_eV_per_atom": -0.168, "structure_is_from": "the Materials Project"}], "energy_above_that_mixture_meV_per_atom": -2}, "notes_on_the_results": {"notes": ["The relaxed crystal is itself among the listed phases, one from OQMD.", "Only some starts reach its moments, and DFT often gives such a metal moments that the real one lacks, so this one's may not be real."]}, "run_times": {"relaxation_and_ground_state": ["The learned potential PET-OMat, first guess at the structure, which DFT may not use (5 atoms): 9 s on 4 vCPUs (AMD EPYC).", "r²SCAN single point, 15 runs: from 8 s (5 atoms, 675 k-points, light settings) to 50 s (10 atoms, 392 k-points, spin-polarised, light settings) on 4 vCPUs (AMD EPYC), summing to 4.8 min.", "r²SCAN single point, 3 runs (10 atoms, spin-polarised): from 18 s to 29 s (both of those: 400 k-points, light settings) on 16 vCPUs (AMD EPYC), summing to 71 s.", "r²SCAN relaxation, 2 runs (5 atoms, 576 k-points, 6 steps): 17 to 20 s each on 4 vCPUs (AMD EPYC).", "r²SCAN relaxation, 2 runs: 17 s (5 atoms, 1,600 k-points, 4 steps) and 24 s (10 atoms, 280 k-points, spin-polarised, 7 steps) on 16 vCPUs (AMD EPYC).", "r²SCAN single point (10 atoms, 400 k-points, spin-polarised, light settings): 70 s on 16 vCPUs (AMD EPYC).", "r²SCAN single point with band energies (10 atoms, 576 k-points, bands at 286 k-points, spin-polarised): 53 s on 16 vCPUs (AMD EPYC).", "r²SCAN single point with density of states (10 atoms, 189 k-points, 1,512-point k-mesh for the density of states, spin-polarised): 23 s on 16 vCPUs (AMD EPYC).", "r²SCAN+SOC single point with density of states (10 atoms, 189 k-points, 1,512-point k-mesh for the density of states): 4.0 min on 16 vCPUs (AMD EPYC).", "Together these used 2.6 vCPU-hours."]}}